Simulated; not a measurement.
{"series": "elimination from an adsorbed fragment, as the reaction changes (crystal: GaAs; face: (001)-β2(2×4); cover of the other sites: none; site: a threefold atom at the trench's edge and the dimer atom that it bears)", "what_changes": "the reaction", "about": "These values are gathered from the members' own records, and the series may have further members that aren't given here. A pair of members is compared in the methods that have both. The methods disagree on it if two put it in opposite orders, each by more than any stated margin, and it's otherwise too close to tell if one is within that margin. Signs are counted likewise. A percentage is null where the mean size is within the margin. Agreement between methods doesn't show that they're right.", "quantities": [{"quantity": "the barrier from the lowest earlier minimum on the surface to the saddle, in eV", "methods_and_checks": ["Plane-wave PAW DFT on slabs in the DFT code, with no zero-point terms. A learned potential proposed the structures, r²SCAN+rVV10 converged them, and any other method is a single point on those. This sort of step hasn't been checked against measurements. Where 17 of our saddles' energies from the gas were set against experiments, mostly for small molecules on silicon and metals, r²SCAN+rVV10 was off by 0.38 eV on average (70% of their mean size), and too low in 16. On the same structures the error was 0.30 eV (55%) in rev-vdW-DF2, 0.28 eV (51%) in RPBE. RPBE has no dispersion term, so can put a state that dispersion binds, as it does a large adsorbed molecule, far too high. The methods' agreement is therefore also counted without it."], "members": [{"member": "AsH₂* + H* → AsH* + H₂(g), at a threefold atom at the trench's edge and the dimer atom that it bears (Ga–AsH₂ and As–H)", "note": "Its own record lists a doubt.", "r²SCAN+rVV10": 1.84, "HSE06-D3(BJ)": 2.02, "rev-vdW-DF2": 1.59, "RPBE": 1.62}, {"member": "PH₂* + H* → PH* + H₂(g), at a threefold atom at the trench's edge and the dimer atom that it bears (Ga–PH₂ and As–H)", "note": "Its own record lists a doubt.", "r²SCAN+rVV10": 2.17, "HSE06-D3(BJ)": 2.38, "rev-vdW-DF2": 1.86, "RPBE": 1.98}], "agreement": {"margin": 0.03, "all methods but RPBE": {"on_each_member's_sign": {"agree": 2, "disagree": 0}, "on_each_pair's_order": {"agree": 1, "disagree": 0}}, "all methods": {"on_each_member's_sign": {"agree": 2, "disagree": 0}, "on_each_pair's_order": {"agree": 1, "disagree": 0}}, "HSE06-D3(BJ) against r²SCAN+rVV10": {"on_each_member's_sign": {"agree": 2, "disagree": 0}, "on_each_pair's_order": {"agree": 1, "disagree": 0}, "mean_difference": 0.195, "mean_absolute_difference_as_percent_of_the_mean_size": 9.7, "mean_absolute_difference_in_changes_between_members_as_percent_of_their_mean_size": 9.1}, "rev-vdW-DF2 against r²SCAN+rVV10": {"on_each_member's_sign": {"agree": 2, "disagree": 0}, "on_each_pair's_order": {"agree": 1, "disagree": 0}, "mean_difference": -0.28, "mean_absolute_difference_as_percent_of_the_mean_size": 14.0, "mean_absolute_difference_in_changes_between_members_as_percent_of_their_mean_size": 18.2}, "RPBE against r²SCAN+rVV10": {"on_each_member's_sign": {"agree": 2, "disagree": 0}, "on_each_pair's_order": {"agree": 1, "disagree": 0}, "mean_difference": -0.205, "mean_absolute_difference_as_percent_of_the_mean_size": 10.2, "mean_absolute_difference_in_changes_between_members_as_percent_of_their_mean_size": 9.1}}}, {"quantity": "the largest rise on the whole way from the reactants to the products, any desorption included, in eV", "methods_and_checks": ["Plane-wave PAW DFT on slabs in the DFT code, with no zero-point terms. A learned potential proposed the structures, r²SCAN+rVV10 converged them, and any other method is a single point on those. This sort of step hasn't been checked against measurements. Where 17 of our saddles' energies from the gas were set against experiments, mostly for small molecules on silicon and metals, r²SCAN+rVV10 was off by 0.38 eV on average (70% of their mean size), and too low in 16. On the same structures the error was 0.30 eV (55%) in rev-vdW-DF2, 0.28 eV (51%) in RPBE. RPBE has no dispersion term, so can put a state that dispersion binds, as it does a large adsorbed molecule, far too high. The methods' agreement is therefore also counted without it."], "members": [{"member": "AsH₂* + H* → AsH* + H₂(g), at a threefold atom at the trench's edge and the dimer atom that it bears (Ga–AsH₂ and As–H)", "note": "Its own record lists a doubt.", "r²SCAN+rVV10": 1.84, "HSE06-D3(BJ)": 2.02, "rev-vdW-DF2": 1.59, "RPBE": 1.62}, {"member": "PH₂* + H* → PH* + H₂(g), at a threefold atom at the trench's edge and the dimer atom that it bears (Ga–PH₂ and As–H)", "note": "Its own record lists a doubt.", "r²SCAN+rVV10": 2.17, "HSE06-D3(BJ)": 2.38, "rev-vdW-DF2": 1.86, "RPBE": 1.98}], "agreement": {"margin": 0.03, "all methods but RPBE": {"on_each_member's_sign": {"agree": 2, "disagree": 0}, "on_each_pair's_order": {"agree": 1, "disagree": 0}}, "all methods": {"on_each_member's_sign": {"agree": 2, "disagree": 0}, "on_each_pair's_order": {"agree": 1, "disagree": 0}}, "HSE06-D3(BJ) against r²SCAN+rVV10": {"on_each_member's_sign": {"agree": 2, "disagree": 0}, "on_each_pair's_order": {"agree": 1, "disagree": 0}, "mean_difference": 0.195, "mean_absolute_difference_as_percent_of_the_mean_size": 9.7, "mean_absolute_difference_in_changes_between_members_as_percent_of_their_mean_size": 9.1}, "rev-vdW-DF2 against r²SCAN+rVV10": {"on_each_member's_sign": {"agree": 2, "disagree": 0}, "on_each_pair's_order": {"agree": 1, "disagree": 0}, "mean_difference": -0.28, "mean_absolute_difference_as_percent_of_the_mean_size": 14.0, "mean_absolute_difference_in_changes_between_members_as_percent_of_their_mean_size": 18.2}, "RPBE against r²SCAN+rVV10": {"on_each_member's_sign": {"agree": 2, "disagree": 0}, "on_each_pair's_order": {"agree": 1, "disagree": 0}, "mean_difference": -0.205, "mean_absolute_difference_as_percent_of_the_mean_size": 10.2, "mean_absolute_difference_in_changes_between_members_as_percent_of_their_mean_size": 9.1}}}, {"quantity": "the reaction energy, in eV", "methods_and_checks": ["Plane-wave PAW DFT on slabs in the DFT code, with no zero-point terms. A learned potential proposed the structures, r²SCAN+rVV10 converged them, and any other method is a single point on those. This sort of step hasn't been checked against measurements. Where 17 of our saddles' energies from the gas were set against experiments, mostly for small molecules on silicon and metals, r²SCAN+rVV10 was off by 0.38 eV on average (70% of their mean size), and too low in 16. On the same structures the error was 0.30 eV (55%) in rev-vdW-DF2, 0.28 eV (51%) in RPBE. RPBE has no dispersion term, so can put a state that dispersion binds, as it does a large adsorbed molecule, far too high. The methods' agreement is therefore also counted without it."], "members": [{"member": "AsH₂* + H* → AsH* + H₂(g), at a threefold atom at the trench's edge and the dimer atom that it bears (Ga–AsH₂ and As–H)", "note": "Its own record lists a doubt.", "r²SCAN+rVV10": 0.69, "HSE06-D3(BJ)": 0.82, "rev-vdW-DF2": 0.47, "RPBE": 0.29}, {"member": "PH₂* + H* → PH* + H₂(g), at a threefold atom at the trench's edge and the dimer atom that it bears (Ga–PH₂ and As–H)", "note": "Its own record lists a doubt.", "r²SCAN+rVV10": 0.84, "HSE06-D3(BJ)": 0.97, "rev-vdW-DF2": 0.62, "RPBE": 0.45}], "agreement": {"margin": 0.03, "all methods but RPBE": {"on_each_member's_sign": {"agree": 2, "disagree": 0}, "on_each_pair's_order": {"agree": 1, "disagree": 0}}, "all methods": {"on_each_member's_sign": {"agree": 2, "disagree": 0}, "on_each_pair's_order": {"agree": 1, "disagree": 0}}, "HSE06-D3(BJ) against r²SCAN+rVV10": {"on_each_member's_sign": {"agree": 2, "disagree": 0}, "on_each_pair's_order": {"agree": 1, "disagree": 0}, "mean_difference": 0.13, "mean_absolute_difference_as_percent_of_the_mean_size": 17.0, "mean_absolute_difference_in_changes_between_members_as_percent_of_their_mean_size": 0.0}, "rev-vdW-DF2 against r²SCAN+rVV10": {"on_each_member's_sign": {"agree": 2, "disagree": 0}, "on_each_pair's_order": {"agree": 1, "disagree": 0}, "mean_difference": -0.22, "mean_absolute_difference_as_percent_of_the_mean_size": 28.8, "mean_absolute_difference_in_changes_between_members_as_percent_of_their_mean_size": 0.0}, "RPBE against r²SCAN+rVV10": {"on_each_member's_sign": {"agree": 2, "disagree": 0}, "on_each_pair's_order": {"agree": 1, "disagree": 0}, "mean_difference": -0.395, "mean_absolute_difference_as_percent_of_the_mean_size": 51.6, "mean_absolute_difference_in_changes_between_members_as_percent_of_their_mean_size": 6.7}}}]}